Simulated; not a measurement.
{"formula": "Nb2PS10", "space_group": "P2_12_12", "property": "point defect", "of": {"defect": "S vacancy", "site": ["S", "4c", 0.1704, 0.1074, 0.596]}, "method": {"name": "HSE06 supercell at one k-point, with the atoms held where r²SCAN+rVV10 left them after a search in PBEsol, and corrected for its size", "program": "VASP 6.6.1, with our DFT code for the band gap and the permittivities, and pydefect 0.10.1 for the correction", "known_error": "Seven anion vacancies' levels were 0.5 eV from measured ones on average."}, "notes": ["The remaining notes are on the crystal's structure and ground state.", "The gap in r²SCAN+rVV10 is typically 20 to 30% too narrow, by our tests."], "caution": "Some of these results are doubtful; see the notes after them.", "structure": {"cell": {"a": 12.991, "b": 13.84, "c": 7.195}, "sites": [["Nb", "4c", 0.0827, 0.2457, 0.4394], ["Nb", "4c", 0.2093, 0.748, 0.4314], ["P", "4c", 0.0571, 0.6539, 0.1226], ["S", "4c", 0.0601, 0.6187, 0.3997], ["S", "4c", 0.0663, 0.8128, 0.6464], ["S", "4c", 0.0655, 0.8765, 0.3901], ["S", "4c", 0.0716, 0.5327, 0.9455], ["S", "4c", 0.0736, 0.2718, 0.0804], ["S", "4c", 0.1508, 0.357, 0.6815], ["S", "4c", 0.1704, 0.1074, 0.596], ["S", "4c", 0.1902, 0.7238, 0.0713], ["S", "4c", 0.2001, 0.3869, 0.4196], ["S", "4c", 0.2211, 0.1325, 0.3328]], "relaxed_in": "r²SCAN+rVV10", "starting_structure": "a measured one from the Crystallography Open Database"}, "values": {"host_band_gap_eV": 2.36, "stable_charges": [1, 0, -1], "transition_levels": [{"charges": "+1/0", "above_valence_band_eV": 0.02, "below_conduction_band_eV": 2.34}, {"charges": "0/-1", "above_valence_band_eV": 2.24, "below_conduction_band_eV": 0.12}]}, "ground_state": {"method": "r²SCAN+rVV10", "program": "our DFT code", "energy_above_hull_meV_per_atom": 0, "magnetic_order": "none"}, "notes_on_the_results": {"notes": ["From another starting structure this defect rearranged the whole cell, so a lower form exists, its energies are upper limits, and its levels may be wrong.", "Charges from +2 to −2 were calculated, in a supercell of 104 atoms whose images lie 14.4 Å apart. There, at one mean-value k-point, away from Γ, VASP relaxed ten defect structures with PBEsol, and then, with r²SCAN+rVV10, the best at each charge that the defect held. A relaxation stops, often at its first step in the second functional, once it is predicted to gain under 4 meV more in the first or 8 meV in the second, and that gain is counted. One that runs out of steps may have up to 50 meV left. The size correction (after Kumagai and Oba) uses a static permittivity of 4.8 to 7.5 by axis. Of three sites it is on the one that is lowest at a charge of 0, by 0.15 and 0.44 eV in PBEsol. Its other charges were started only there, and on another site its levels may differ. Of the ten sites that S has, only three were calculated.", "VASP then ran HSE06 on four of the defect's structures and on the perfect cell, with the atoms held. Those are the states that were stable in r²SCAN or might become so, and the hybrid hasn't tested any other charge. The valence-band top is the perfect cell's highest level, moved by r²SCAN's step from its k-point to the true top, and the gap of 2.4 eV is HSE06's by our DFT code.", "As the Fermi level rises through the gap, the defect's charge goes from +1 to 0, then −1. (+1/0) lies 0.02 eV above the valence-band top and 2.34 eV below the conduction-band bottom. (0/−1) lies 2.24 eV above the valence-band top and 0.12 eV below the conduction-band bottom.", "Counting from the valence-band top, the study from r²SCAN+rVV10's energies, in the same gap, has (0/−1) at 2.14 eV.", "At a charge of 0, its nearest S (at first 2.03 Å away) moves about 0.5 Å inwards. At a charge of −1, with one unpaired electron and 72% of the atoms' spin on one Nb, its nearest S (at first 2.03 Å away) moves about 0.5 Å inwards. At a charge of +1, with one unpaired electron and 83% of the atoms' spin on two Nb, its nearest S (at first 2.03 Å away) moves about 0.55 Å inwards.", "At a charge of +1, HSE06 leaves a force of 1.0 eV/Å, net of any in the perfect cell, on an atom, so that state might gain up to some tenths of an eV by relaxing.", "The level (+1/0) lies so near the valence-band top that the charge +1 may not be stable. In the study in r²SCAN, the last electron at a charge of −1 is bound hardly more deeply, if at all, than one that traps itself in the perfect crystal, which gains 0.27 eV with its self-interaction avoided. So it may belong or pass to the host, and that charge may not be stable.", "The remark that a lower form exists rests on a run at a charge of −4, beyond the charges that were calculated here. So a further charge may be stable, but that doesn't show a lower form at any of these."]}, "run_times": {"this_property": ["Our DFT code, r²SCAN single point (52 atoms, 8 k-points): 29 s on 4 vCPUs (Intel Xeon 6975P-C).", "Our DFT code, r²SCAN single point (52 atoms, 32 k-points): 21 s on 16 vCPUs (AMD EPYC).", "Our DFT code, r²SCAN single point with band energies, 2 runs (52 atoms, 8 k-points): 4 s (bands at 36 k-points) and 5 s (bands at 52 k-points) on one H100 GPU.", "Our DFT code, r²SCAN single point with band energies, 4 runs (52 atoms): from 34 s (16 k-points, bands at 4 k-points) to 1.9 min (8 k-points, bands at 8 k-points) on 4 vCPUs, summing to 4.8 min.", "Our DFT code, HSE06 single point with band energies (52 atoms, 4 k-points, bands at 3 k-points): 6.0 min on 32 vCPUs (AMD EPYC).", "Our DFT code, r²SCAN DFPT Γ-point phonons, permittivity and Born charges with their ground state (52 atoms, 16 k-points, further k-points of its own for the field's response): 8.5 min on 16 vCPUs (AMD EPYC).", "pydefect, finite-size charge corrections, 13 runs: 2 to 5 s each on 4 vCPUs, summing to 45 s.", "Its runs, timed or not, include those on the perfect crystal, and the semilocal search for the defect's structures."]}}